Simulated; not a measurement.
{"formula": "TbCrB4", "space_group": "Pbam", "property": "altermagnetism and spin splitting", "method": {"name": "r²SCAN", "program": "our DFT code", "known_error": "Its classing of a given order agreed with a second analysis for all 137 antiferromagnets in our tests, so it is as sure as the calculated order and structure."}, "notes": ["In the calculated order, spins are opposed in all of the Cr–Cr pairs at 2.42 Å and in none at 3.47 Å. The real crystal's pattern can be another.", "The class leaves out the moments of the 4f electrons that are held in the core, and so holds only while those have no order of their own.", "The remaining notes are on the crystal's structure and ground state.", "Tb is calculated as trivalent, with its 4f electrons held in the core, so their moment and levels are left out. Its PAW file is pslibrary's, regenerated with an added f projector that was set by agreement with VASP.", "r²SCAN can give a metal moments that are too large, or that the real one lacks, and can choose the wrong order."], "values": {"is_altermagnet_without_4f_moments": false, "largest_spin_moment_within_a_sphere_without_4f_moments_μB": 1.67, "best_other_order_less_best_altermagnet_meV_per_magnetic_atom": -208}, "structure": {"cell": {"a": 5.951, "b": 11.508, "c": 3.468}, "sites": [["Tb", "4g", 0.1237, 0.1513, 0], ["Cr", "4g", 0.126, 0.4173, 0], ["B", "4h", 0.0252, 0.6907, 0.5], ["B", "4h", 0.1129, 0.5463, 0.5], ["B", "4h", 0.138, 0.9677, 0.5], ["B", "4h", 0.2184, 0.8156, 0.5]], "relaxed_in": "r²SCAN", "starting_structure": "a calculated one from the Materials Project"}, "ground_state": {"method": "r²SCAN", "program": "our DFT code", "energy_above_hull_meV_per_atom": 0, "magnetic_order_without_4f_moments": "antiferromagnetic"}, "notes_on_the_results": {"notes": ["It isn't an altermagnet, since an inversion takes one spin's atoms to the other's, which makes the two spins' bands the same at every k-point. Of the orders that were searched, the best altermagnet lies 208 meV per Cr higher. That compares the best order of each sort on the structure and k-points of the search's rougher runs, and so leaves out what each gains by relaxing."]}}